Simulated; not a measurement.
{"formula": "CuFeCm2O6", "space_group": "P2_1/c", "property": "refractive index and optical absorption", "method": {"name": "r²SCAN+U by independent particles, moved to HSE06's gap, without excitons, local fields, phonons or spin–orbit coupling", "program": "dft", "known_error": "In our test on PbTe, whose gap spin–orbit coupling nearly closes, this method falsely made it a solar cell of 28% efficiency."}, "notes": ["The onsets share the error of HSE06's gap. We have no test on such magnets, and in our tests on four magnetic dioxides of actinides HSE06 missed the measured gap by 0.3 eV on average.", "Coordinates of k are in the reciprocal axes of the conventional cell.", "The remaining notes are on the crystal's structure and ground state.", "Nearly all the compounds of Cm from which the hull is built are copies of like elements' compounds, so a missing competing phase is likelier than usual.", "r²SCAN binds monovalent Cu in oxides too weakly against divalent Cu and the metal, by about 0.1 eV for each Cu atom in our test against measurement. So it makes Cu₂O unstable against CuO and Cu, though the real one is stable.", "With spin–orbit coupling a gap in r²SCAN+U is usually too narrow, so it needn't be nearer the real one than the gap without.", "r²SCAN+U can choose the wrong magnetic order, or give one to a crystal that really has none."], "caution": "Some of these results are doubtful; see the notes after them.", "values": {"refractive_index_at_long_wavelengths": 2.87, "electronic_permittivity": 8.21, "refractive_index_at_589_nm": 3.49, "refractive_index_at_589_nm_by_polarisation": {"along b": 3.44, "at 9° from a": 3.22, "nearly perpendicular to the ab plane": 3.8}, "birefringence_at_long_wavelengths": 0.057, "birefringence_at_589_nm": 0.578, "abbe_number": null, "onset_of_direct_absorption_at_1_per_μm_eV": 1.84, "onset_above_band_gap_eV": 0.24, "onset_of_direct_absorption_at_10_per_μm_eV": 1.89, "direct_absorption_at_589_nm_per_μm": 38, "efficiency_of_an_ideal_solar_cell_0.5_μm_thick_by_direct_absorption_percent": 21.9}, "structure": {"cell": {"a": 5.387, "b": 5.57, "c": 9.402, "beta": 125.13}, "sites": [["Cu", "2a", 0, 0, 0], ["Fe", "2d", 0.5, 0, 0.5], ["Cm", "4e", 0.2636, 0.0565, 0.7497], ["O", "4e", 0.1623, 0.0228, 0.2506], ["O", "4e", 0.2524, 0.7046, 0.0464], ["O", "4e", 0.3431, 0.2071, 0.0471]], "relaxed_in": "r²SCAN+U (U = 2.5 eV on Fe)", "starting_structure": "a guess, made by putting other elements into another crystal's structure, with its cell estimated from like compounds, by learned potentials and a fit to DFT's volumes"}, "ground_state": {"method": "r²SCAN+U", "program": "dft", "energy_above_hull_meV_per_atom": 13, "magnetic_order": "ferrimagnetic"}, "notes_on_the_results": {"notes": ["Spin–orbit coupling takes much of r²SCAN+U's gap, so this spectrum, which lacks it, may be far from the real one.", "Every transition is moved up by 0.94 eV, which makes the least direct gap 1.84 eV, as in HSE06. The band gap in HSE06 is 1.60 eV, and without phonons nothing is absorbed between the two.", "The transition across r²SCAN+U's least direct gap, at a point near k = (0.03, 0.48, −0.51), is weak: its Kane energy 2|p|²/m is 0.46 eV, as a mean over polarisations. That is summed over the 2 transitions within about 0.03 eV of the lowest. The first transition at that point whose mean Kane energy is 1 eV or more lies 0.19 eV higher. But absorption is strong just above that gap, so the transition across the least direct gap doesn't describe the edge.", "Up to 9 eV, the mean ε₂, smoothed by 0.1 eV, has peaks of 13 at 2.1 eV, 3.6 at 3.8 eV, 4.3 at 5.0 eV and 5.1 at 7.7 eV.", "Light of 589 nm lies above the direct gap, so the index there is the real part of a complex one, which we haven't tested and which can change fast with the wavelength. The mean index doesn't rise from 656 nm to 486, where it is 4.72 and 2.41, so it has no Abbe number.", "Sunlight (AM1.5G) offers 25.6 mA/cm² above the band gap of 1.60 eV, of which a film 500 nm thick on a mirror, with no reflection at its front, absorbs 18.4 by direct transitions. With only the radiative loss of a perfect absorber with that gap, a film's efficiency would be 21.9%. That is as uncertain as the absorption near the edge.", "The shift exceeds the gap that it corrects, so the strength of the absorption near the edge is uncertain. Where that absorption is strong, the index is uncertain too, even at long wavelengths. In a magnet one shift for all transitions is crude, and those within an ion's own shell, which colour many such crystals, are missing. Its magnetic order, with its orbitals, has less symmetry than the given structure, and so adds to any difference between polarisations. Domains, or warmth, would average that part out. With Cm, spin–orbit coupling could lower the edge by anything from almost nothing to about 1.2 eV, and no value from this spectrum is corrected for that. If p, d or f levels of Cm form a band edge, spin–orbit coupling mixes them, which can brighten a weak or forbidden transition, though not one that parity forbids. r²SCAN+U misplaces the f levels of Cm, so the transitions from or to them are unreliable.", "The remaining notes are on the crystal's structure and ground state.", "The crystal has moments on Cu, which has no U, and in our tests on such compounds the gap in r²SCAN+U was typically a third of HSE06's."]}, "run_times": {"this_property": ["HSE06 single point with band energies (20 atoms, 36 k-points, bands at 13 k-points, spin-polarised): 6.3 min on 16 vCPUs (AMD EPYC).", "r²SCAN+U single point with independent-particle optics, 2 runs (20 atoms, 180 k-points, spin-polarised): 3.7 min (1 k-point for the optics, 84 empty bands) and 47 min (112 empty bands, k·p interpolation between the k-points) on 16 vCPUs (Intel Xeon).", "Together these used 15 vCPU-hours."]}}